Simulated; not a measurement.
{"formula": "Sm2SiO4Te", "space_group": "Pbcm", "property": "orbital make-up of the electronic states", "method": {"name": "r²SCAN, with Löwdin's projections of the states", "program": "our DFT code", "known_error": "In our tests on 61 crystals, our DFT code and VASP agreed within 0.05 eV on a centre and 1 point on a share nine times in ten, but another choice of orbitals often changes a share by 10 to 60% of itself, and typically moves a centre by 0.1 eV, or by 0.3 for an early metal's d and 0.7 for a metal's p."}, "notes": ["Our DFT code projects the states on free atoms' orbitals, made orthogonal by Löwdin's method, and our own script averages over energy, so counts and shares are approximate.", "A shell's centre is the mean energy of the middle 80% of its filled states, over all its element's atoms, and its marks are the means around their 10% and 90% points. Its count includes its share of the bonds, so a formally empty shell has one too.", "What a shell has below the lowest energy that is counted, as in the 2s bands of N, O and F, is left out, so its count can be short.", "Energies are from the valence-band top, and states are counted down to −12 eV, or −17 for Te 5s. A shell may have gaps between its marks, so its centre is a mean and needn't be a level. Weight in a distant band can pull a mark far out, and the centre too.", "The shares of the highest filled and the lowest empty state are means over any states that are degenerate with them. Those within 0.3 eV can differ, since a flatter band nearby can outweigh that state.", "The rest of the states lies in shells that aren't named, such as most elements' outer s, or in no orbital, as between the atoms. Most metals' empty p shells aren't projected on, so their neighbours' counts and shares take in part of that weight.", "The d shell of Sm is wide enough to take in part of the neighbours' states, so its weight in the filled states can be too high.", "These states are calculated without spin–orbit coupling, which would split Te 5p.", "The remaining notes are on the crystal's structure and ground state.", "Sm is calculated as trivalent, with its 4f electrons held in the core, so their moment and levels are left out. Its PAW file is pslibrary's, regenerated with an added f projector that was set by agreement with VASP.", "Sm's empty 4f level may really lie below the conduction band, and narrow the gap.", "The gap in r²SCAN is usually too narrow, unless a real 4f level lies inside it.", "The ground state's values with spin–orbit coupling are our DFT code's without it, plus the changes that VASP finds in r²SCAN, since our DFT code can't add it with our PAW files that hold 4f electrons in the core."], "structure": {"cell": {"a": 6.239, "b": 7.13, "c": 11.138}, "sites": [["Sm", "4c", 0.1113, 0.25, 0], ["Sm", "4d", 0.388, 0.537, 0.25], ["Si", "4c", 0.6125, 0.25, 0], ["O", "8e", 0.2308, 0.5754, 0.0352], ["O", "8e", 0.4492, 0.2324, 0.6159], ["Te", "4d", 0.0963, 0.9173, 0.25]], "relaxed_in": "r²SCAN", "starting_structure": "a measured one from the Crystallography Open Database"}, "values": {"filled_shells": {"Sm 5d": {"electrons_per_atom": 1.4, "centre_eV": -4.57, "lower_mark_eV": -8.5, "upper_mark_eV": -1.4}, "Si 3p": {"electrons_per_atom": 0.9, "centre_eV": -6.74, "lower_mark_eV": -7.4, "upper_mark_eV": -5.4}, "O 2p": {"electrons_per_atom": 5.0, "centre_eV": -5.15, "lower_mark_eV": -7.5, "upper_mark_eV": -3.5}, "Te 5s": {"electrons_per_atom": 1.7, "centre_eV": -10.57, "lower_mark_eV": -10.9, "upper_mark_eV": -8.7}, "Te 5p": {"electrons_per_atom": 4.6, "centre_eV": -1.79, "lower_mark_eV": -3.9, "upper_mark_eV": -0.7}}, "shares_within_0.3_eV_of_the_valence_band_top_percent": {"Te 5p": 78, "Sm 5d": 14, "O 2p": 5, "the rest": 3}, "shares_within_0.3_eV_of_the_conduction_band_bottom_percent": {"Sm 5d": 79, "O 2p": 3, "Te 5p": 1, "Te 5s": 1, "the rest": 15}, "shares_of_the_highest_filled_state_percent": {"Te 5p": 79, "Sm 5d": 13, "O 2p": 6, "the rest": 2}, "shares_of_the_lowest_empty_state_percent": {"Sm 5d": 78, "O 2p": 2, "the rest": 20}}, "ground_state": {"method": "r²SCAN", "program": "our DFT code", "energy_above_hull_meV_per_atom": 0, "magnetic_order_without_4f_moments": "none"}, "run_times": {"this_property": ["Our DFT code, r²SCAN single point with density of states (32 atoms, 48 k-points, 360-point k-mesh for the density of states): 57 s on 16 vCPUs (AMD EPYC)."]}}